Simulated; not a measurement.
{"material": "amorphous Dy₀.₈Zr₀.₂O₁.₆ on GaN", "family": "amorphous insulators on GaN and silicon carbide", "design": {"channel": "GaN", "host": "Dy", "guest": "Zr", "share": 0.2, "nitrogen": 0}, "what": "one periodic stack of amorphous Dy₀.₈Zr₀.₂O₁.₆ and GaN(0001), with two interfaces", "formula": "Dy32Ga120Zr8H18N120O73", "method": "Quenched from the melt with the learned potential PET-MAD, and partly relaxed in r²SCAN (our DFT code) with the channel's inner planes held. The barriers use this stack's line-up, HSE06 edges for the channel, and dielectric-dependent PBE0 edges for the vibrating glass. The channel is two mirrored halves, whose backs are capped with hydrogen and face each other across a gap.", "check_against_measurements": {"summary": "Barriers for holes were compared with 18 photoemission values from three groups, mostly of simple oxides on GaN. A change of insulator within one group's values was 0.63 eV off, against 1.03 eV for predicting no change, but among the metal oxides alone it was hardly better than predicting no change. Barriers for electrons failed the same check (1.6 eV off, no better than no change), and oxynitrides, the interface's own dipole and the other properties are unchecked.", "properties": {"barrier for holes": {"bar": "missed, with an error in a change of 0.63 eV, where 0.5 was allowed and predicting no change gives 1.03", "least_change_taken_as_resolved": "0.65 eV"}}, "failed": {"barrier for electrons": "an error in a change of 1.63 eV, against a bar of 0.50 and 1.60 for predicting no change"}}, "known_limit": "Against 12 measured cases on GaN and SiC, ten of this method's conduction edges were within about 0.8 eV, as often high as low. MgO's was about 3 eV too low, and that of an oxide of Al and Ti 1.5 eV too high. So a change in the barrier for electrons between insulators was no better than predicting none. Where our DFT code holds a lanthanide's 4f shell in the core, it uses pslibrary's PAW files with an added f projector. That projector was set by agreement with VASP, so a repeat in VASP isn't wholly independent.", "caveats": ["The learned potential treated Dy as Y. DFT has Dy with its 4f shell in the core, so the edges leave out any 4f levels.", "By our own rule, a cell is partly crystallised if its cations' strongest Bragg peak is over half a perfect crystal's. Glassy ones have 0.15 to 0.4 of it, and some lie between.", "The hybrid's gaps of these glasses can miss those of real films by about 2 eV either way. Silica's is 9.9 eV against a measured 8.9 (Afanas'ev and Stesmans, 2000), and MgO's barriers on GaN are 2.3 eV for holes and 0.1 for electrons, against a measured 1.2 and 2.8 (Supardan and colleagues, 2019)."], "quench_ps": 13.8, "partly_crystallised": false, "strongest_bragg_peak_of_the_cations": 0.3, "barriers_ev": {"electrons": 1.866, "holes": 0.843}, "r2scan_gap_at_one_k_point_ev": 2.339, "largest_force_left_ev_angstrom": 0.514, "structure_from_learned_potential": {"lattice_angstrom": [[9.567, 5.524, 0.0], [-9.567, 5.524, 0.0], [0.0, 0.0, 48.175]], "sites_fractional": [["Ga", 0.002, 0.5013, 0.5837], ["Ga", 0.1752, 0.8405, 0.5847], ["Ga", 0.0039, 0.0019, 0.5748], ["Ga", 0.1705, 0.3359, 0.5824], ["Ga", 0.3352, 0.6678, 0.5754], ["Ga", 0.3384, 0.1722, 0.5839], ["Ga", 0.5104, 0.505, 0.5821], ["Ga", 0.6705, 0.8331, 0.5819], ["Ga", 0.5027, 0.0057, 0.5839], ["Ga", 0.67, 0.3366, 0.588], ["Ga", 0.8419, 0.6694, 0.5812], ["Ga", 0.8354, 0.1673, 0.582], ["N", 0.1689, 0.6705, 0.5693], ["N", 0.3382, 0.0046, 0.5697], ["N", 0.1707, 0.1701, 0.5685], ["N", 0.3392, 0.5023, 0.5687], ["N", 0.5037, 0.8372, 0.5697], ["N", 0.5056, 0.3361, 0.5699], ["N", 0.6749, 0.6715, 0.5682], ["N", 0.8352, 1.0, 0.5681], ["N", 0.6691, 0.1696, 0.5703], ["N", 0.8353, 0.4991, 0.5698], ["N", 0.0096, 0.8374, 0.5683], ["N", 0.0029, 0.3349, 0.5693], ["Ga", 0.1646, 0.6669, 0.5282], ["Ga", 0.3339, 0.0007, 0.5292], ["Ga", 0.1695, 0.1688, 0.5277], ["Ga", 0.3344, 0.4987, 0.5277], ["Ga", 0.502, 0.836, 0.528], ["Ga", 0.5019, 0.3333, 0.5294], ["Ga", 0.6676, 0.6669, 0.5282], ["Ga", 0.8323, 0.0003, 0.5274], ["Ga", 0.6666, 0.1683, 0.5295], ["Ga", 0.8322, 0.498, 0.5293], ["Ga", 0.0012, 0.832, 0.5276], ["Ga", 0.0002, 0.3338, 0.5289], ["N", 0.0, 0.5, 0.5152], ["N", 0.1667, 0.8333, 0.5152], ["N", 0.0, 0.0, 0.5152], ["N", 0.1667, 0.3333, 0.5152], ["N", 0.3333, 0.6667, 0.5152], ["N", 0.3333, 0.1667, 0.5152], ["N", 0.5, 0.5, 0.5152], ["N", 0.6667, 0.8333, 0.5152], ["N", 0.5, 0.0, 0.5152], ["N", 0.6667, 0.3333, 0.5152], ["N", 0.8333, 0.6667, 0.5152], ["N", 0.8333, 0.1667, 0.5152], ["Ga", 0.0, 0.5, 0.4746], ["Ga", 0.1667, 0.8333, 0.4746], ["Ga", 0.0, 0.0, 0.4746], ["Ga", 0.1667, 0.3333, 0.4746], ["Ga", 0.3333, 0.6667, 0.4746], ["Ga", 0.3333, 0.1667, 0.4746], ["Ga", 0.5, 0.5, 0.4746], ["Ga", 0.6667, 0.8333, 0.4746], ["Ga", 0.5, 0.0, 0.4746], ["Ga", 0.6667, 0.3333, 0.4746], ["Ga", 0.8333, 0.6667, 0.4746], ["Ga", 0.8333, 0.1667, 0.4746], ["N", 0.1667, 0.6667, 0.4613], ["N", 0.3333, 1.0, 0.4613], ["N", 0.1667, 0.1667, 0.4613], ["N", 0.3333, 0.5, 0.4613], ["N", 0.5, 0.8333, 0.4613], ["N", 0.5, 0.3333, 0.4613], ["N", 0.6667, 0.6667, 0.4613], ["N", 0.8333, 1.0, 0.4613], ["N", 0.6667, 0.1667, 0.4613], ["N", 0.8333, 0.5, 0.4613], ["N", 0.0, 0.8333, 0.4613], ["N", 1.0, 0.3333, 0.4613], ["Ga", 0.1667, 0.6667, 0.4207], ["Ga", 0.3333, 1.0, 0.4207], ["Ga", 0.1667, 0.1667, 0.4207], ["Ga", 0.3333, 0.5, 0.4207], ["Ga", 0.5, 0.8333, 0.4207], ["Ga", 0.5, 0.3333, 0.4207], ["Ga", 0.6667, 0.6667, 0.4207], ["Ga", 0.8333, 1.0, 0.4207], ["Ga", 0.6667, 0.1667, 0.4207], ["Ga", 0.8333, 0.5, 0.4207], ["Ga", 0.0, 0.8333, 0.4207], ["Ga", 1.0, 0.3333, 0.4207], ["N", 0.0, 0.5, 0.4074], ["N", 0.1667, 0.8333, 0.4074], ["N", 0.0, 0.0, 0.4074], ["N", 0.1667, 0.3333, 0.4074], ["N", 0.3333, 0.6667, 0.4074], ["N", 0.3333, 0.1667, 0.4074], ["N", 0.5, 0.5, 0.4074], ["N", 0.6667, 0.8333, 0.4074], ["N", 0.5, 0.0, 0.4074], ["N", 0.6667, 0.3333, 0.4074], ["N", 0.8333, 0.6667, 0.4074], ["N", 0.8333, 0.1667, 0.4074], ["Ga", 0.0, 0.5, 0.3668], ["Ga", 0.1667, 0.8333, 0.3668], ["Ga", 0.0, 0.0, 0.3668], ["Ga", 0.1667, 0.3333, 0.3668], ["Ga", 0.3333, 0.6667, 0.3668], ["Ga", 0.3333, 0.1667, 0.3668], ["Ga", 0.5, 0.5, 0.3668], ["Ga", 0.6667, 0.8333, 0.3668], ["Ga", 0.5, 0.0, 0.3668], ["Ga", 0.6667, 0.3333, 0.3668], ["Ga", 0.8333, 0.6667, 0.3668], ["Ga", 0.8333, 0.1667, 0.3668], ["N", 0.1667, 0.6667, 0.3535], ["N", 0.3333, 1.0, 0.3535], ["N", 0.1667, 0.1667, 0.3535], ["N", 0.3333, 0.5, 0.3535], ["N", 0.5, 0.8333, 0.3535], ["N", 0.5, 0.3333, 0.3535], ["N", 0.6667, 0.6667, 0.3535], ["N", 0.8333, 1.0, 0.3535], ["N", 0.6667, 0.1667, 0.3535], ["N", 0.8333, 0.5, 0.3535], ["N", 0.0, 0.8333, 0.3535], ["N", 1.0, 0.3333, 0.3535], ["H", 0.3333, 1.0, 0.3323], ["H", 0.1667, 0.1667, 0.3323], ["H", 0.3333, 0.5, 0.3323], ["H", 0.5, 0.8333, 0.3323], ["H", 0.6667, 0.6667, 0.3323], ["H", 0.6667, 0.1667, 0.3323], ["H", 0.8333, 0.5, 0.3323], ["H", 0.0, 0.8333, 0.3323], ["H", 1.0, 0.3333, 0.3323], ["Ga", 0.9949, 0.4929, 0.0008], ["Ga", 0.1656, 0.8318, 0.0071], ["Ga", 0.9972, 0.9971, 0.9996], ["Ga", 0.1648, 0.3342, 0.9988], ["Ga", 0.3397, 0.6732, 0.9967], ["Ga", 0.333, 0.1708, 0.9972], ["Ga", 0.5039, 0.5029, 0.9973], ["Ga", 0.666, 0.8306, 0.0025], ["Ga", 0.4975, 0.0033, 0.0006], ["Ga", 0.6662, 0.335, 0.0009], ["Ga", 0.835, 0.6616, 0.0025], ["Ga", 0.8223, 0.159, 0.0001], ["N", 0.1664, 0.6636, 0.0124], ["N", 0.3296, 0.0028, 0.0132], ["N", 0.1652, 0.1665, 0.0119], ["N", 0.3335, 0.503, 0.0114], ["N", 0.4986, 0.8358, 0.0135], ["N", 0.4979, 0.3341, 0.0128], ["N", 0.6681, 0.6634, 0.014], ["N", 0.8329, 0.9985, 0.0143], ["N", 0.6631, 0.1675, 0.0143], ["N", 0.8339, 0.4968, 0.0151], ["N", 0.9997, 0.8333, 0.0143], ["N", 0.9953, 0.3264, 0.0129], ["Ga", 0.1672, 0.6643, 0.0541], ["Ga", 0.3349, 0.0029, 0.0544], ["Ga", 0.167, 0.1671, 0.0529], ["Ga", 0.334, 0.5006, 0.0525], ["Ga", 0.4992, 0.8333, 0.0538], ["Ga", 0.4996, 0.3339, 0.0532], ["Ga", 0.6657, 0.6651, 0.0541], ["Ga", 0.8336, 0.0003, 0.0542], ["Ga", 0.667, 0.1673, 0.0542], ["Ga", 0.8332, 0.499, 0.0548], ["Ga", 0.9986, 0.8339, 0.055], ["Ga", 0.9995, 0.3315, 0.0536], ["N", 0.0, 0.5, 0.0672], ["N", 0.1667, 0.8333, 0.0672], ["N", 0.0, 0.0, 0.0672], ["N", 0.1667, 0.3333, 0.0672], ["N", 0.3333, 0.6667, 0.0672], ["N", 0.3333, 0.1667, 0.0672], ["N", 0.5, 0.5, 0.0672], ["N", 0.6667, 0.8333, 0.0672], ["N", 0.5, 0.0, 0.0672], ["N", 0.6667, 0.3333, 0.0672], ["N", 0.8333, 0.6667, 0.0672], ["N", 0.8333, 0.1667, 0.0672], ["Ga", 0.0, 0.5, 0.1078], ["Ga", 0.1667, 0.8333, 0.1078], ["Ga", 0.0, 0.0, 0.1078], ["Ga", 0.1667, 0.3333, 0.1078], ["Ga", 0.3333, 0.6667, 0.1078], ["Ga", 0.3333, 0.1667, 0.1078], ["Ga", 0.5, 0.5, 0.1078], ["Ga", 0.6667, 0.8333, 0.1078], ["Ga", 0.5, 0.0, 0.1078], ["Ga", 0.6667, 0.3333, 0.1078], ["Ga", 0.8333, 0.6667, 0.1078], ["Ga", 0.8333, 0.1667, 0.1078], ["N", 0.1667, 0.6667, 0.1211], ["N", 0.3333, 1.0, 0.1211], ["N", 0.1667, 0.1667, 0.1211], ["N", 0.3333, 0.5, 0.1211], ["N", 0.5, 0.8333, 0.1211], ["N", 0.5, 0.3333, 0.1211], ["N", 0.6667, 0.6667, 0.1211], ["N", 0.8333, 1.0, 0.1211], ["N", 0.6667, 0.1667, 0.1211], ["N", 0.8333, 0.5, 0.1211], ["N", 0.0, 0.8333, 0.1211], ["N", 1.0, 0.3333, 0.1211], ["Ga", 0.1667, 0.6667, 0.1617], ["Ga", 0.3333, 1.0, 0.1617], ["Ga", 0.1667, 0.1667, 0.1617], ["Ga", 0.3333, 0.5, 0.1617], ["Ga", 0.5, 0.8333, 0.1617], ["Ga", 0.5, 0.3333, 0.1617], ["Ga", 0.6667, 0.6667, 0.1617], ["Ga", 0.8333, 1.0, 0.1617], ["Ga", 0.6667, 0.1667, 0.1617], ["Ga", 0.8333, 0.5, 0.1617], ["Ga", 0.0, 0.8333, 0.1617], ["Ga", 1.0, 0.3333, 0.1617], ["N", 0.0, 0.5, 0.175], ["N", 0.1667, 0.8333, 0.175], ["N", 0.0, 0.0, 0.175], ["N", 0.1667, 0.3333, 0.175], ["N", 0.3333, 0.6667, 0.175], ["N", 0.3333, 0.1667, 0.175], ["N", 0.5, 0.5, 0.175], ["N", 0.6667, 0.8333, 0.175], ["N", 0.5, 0.0, 0.175], ["N", 0.6667, 0.3333, 0.175], ["N", 0.8333, 0.6667, 0.175], ["N", 0.8333, 0.1667, 0.175], ["Ga", 0.0, 0.5, 0.2156], ["Ga", 0.1667, 0.8333, 0.2156], ["Ga", 0.0, 0.0, 0.2156], ["Ga", 0.1667, 0.3333, 0.2156], ["Ga", 0.3333, 0.6667, 0.2156], ["Ga", 0.3333, 0.1667, 0.2156], ["Ga", 0.5, 0.5, 0.2156], ["Ga", 0.6667, 0.8333, 0.2156], ["Ga", 0.5, 0.0, 0.2156], ["Ga", 0.6667, 0.3333, 0.2156], ["Ga", 0.8333, 0.6667, 0.2156], ["Ga", 0.8333, 0.1667, 0.2156], ["N", 0.1667, 0.6667, 0.2289], ["N", 0.3333, 1.0, 0.2289], ["N", 0.1667, 0.1667, 0.2289], ["N", 0.3333, 0.5, 0.2289], ["N", 0.5, 0.8333, 0.2289], ["N", 0.5, 0.3333, 0.2289], ["N", 0.6667, 0.6667, 0.2289], ["N", 0.8333, 1.0, 0.2289], ["N", 0.6667, 0.1667, 0.2289], ["N", 0.8333, 0.5, 0.2289], ["N", 0.0, 0.8333, 0.2289], ["N", 1.0, 0.3333, 0.2289], ["H", 0.3333, 1.0, 0.2501], ["H", 0.1667, 0.1667, 0.2501], ["H", 0.3333, 0.5, 0.2501], ["H", 0.5, 0.8333, 0.2501], ["H", 0.6667, 0.6667, 0.2501], ["H", 0.6667, 0.1667, 0.2501], ["H", 0.8333, 0.5, 0.2501], ["H", 0.0, 0.8333, 0.2501], ["H", 1.0, 0.3333, 0.2501], ["O", 0.5634, 0.5971, 0.6733], ["O", 0.6354, 0.3842, 0.7071], ["O", 0.2308, 0.0858, 0.728], ["O", 0.5336, 0.534, 0.6194], ["O", 0.987, 0.4768, 0.9626], ["O", 0.6478, 0.2608, 0.8547], ["Dy", 0.618, 0.0438, 0.7096], ["Dy", 0.5916, 0.9305, 0.9402], ["O", 0.9344, 0.4359, 0.7792], ["Dy", 0.0025, 0.3158, 0.6437], ["O", 0.2654, 0.4876, 0.6729], ["O", 0.3411, 0.6993, 0.9587], ["Dy", 0.7985, 0.783, 0.9412], ["O", 0.9663, 0.4442, 0.6759], ["O", 0.5919, 0.0711, 0.9082], ["O", 0.4445, 0.0741, 0.6986], ["O", 0.2359, 0.4423, 0.9055], ["Dy", 0.9594, 0.1415, 0.9406], ["O", 0.2313, 0.1163, 0.7917], ["Dy", 0.958, 0.714, 0.8818], ["Zr", 0.7648, 0.21, 0.8838], ["O", 0.6935, 0.4501, 0.8002], ["O", 0.7502, 0.226, 0.7362], ["Dy", 0.5302, 0.1955, 0.9354], ["Zr", 0.5097, 0.8599, 0.7753], ["Dy", 0.5543, 0.0369, 0.8312], ["O", 0.6408, 0.6853, 0.7941], ["Zr", 0.4248, 0.2494, 0.7116], ["O", 0.8365, 0.1418, 0.6197], ["O", 0.3494, 0.0601, 0.8386], ["Dy", 0.5149, 0.5368, 0.7577], ["O", 0.5106, 0.5095, 0.9595], ["O", 0.9192, 0.8818, 0.7245], ["O", 0.5886, 0.7092, 0.7287], ["O", 0.6529, 0.8082, 0.965], ["O", 0.0286, 0.6048, 0.9127], ["O", 0.0333, 0.1992, 0.6802], ["O", 0.5451, 0.8736, 0.6758], ["O", 0.3372, 0.219, 0.6744], ["Zr", 0.7127, 0.6921, 0.6423], ["Dy", 0.2054, 0.9219, 0.7982], ["Dy", 0.1021, 0.3937, 0.704], ["O", 0.5116, 0.8273, 0.8188], ["O", 0.7857, 0.1184, 0.9626], ["O", 0.1826, 0.3436, 0.6198], ["Zr", 0.1185, 0.3648, 0.8697], ["O", 0.7322, 0.0507, 0.8592], ["Dy", 0.856, 0.1981, 0.7689], ["O", 0.7274, 0.1553, 0.6704], ["O", 0.372, 0.6468, 0.7761], ["O", 0.4273, 0.2761, 0.901], ["O", 0.1524, 0.8761, 0.6793], ["O", 0.1658, 0.7821, 0.7627], ["Dy", 0.4599, 0.286, 0.8055], ["Dy", 0.4275, 0.5956, 0.8205], ["O", 0.8646, 0.6569, 0.9649], ["Dy", 0.8226, 0.8232, 0.7646], ["Dy", 0.2568, 0.8867, 0.7221], ["O", 0.0727, 0.3099, 0.7502], ["Dy", 0.2566, 0.1132, 0.8723], ["O", 0.7956, 0.943, 0.9152], ["O", 0.6749, 0.3365, 0.6254], ["O", 0.5466, 0.4941, 0.8418], ["O", 0.6749, 0.838, 0.6203], ["O", 0.9436, 0.2188, 0.9003], ["O", 0.9753, 0.9738, 0.9618], ["Dy", 0.0366, 0.0059, 0.6899], ["O", 0.3474, 0.1917, 0.9592], ["Zr", 0.848, 0.5056, 0.938], ["O", 0.3674, 0.4066, 0.7918], ["Zr", 0.6593, 0.9946, 0.6436], ["O", 0.7305, 0.3525, 0.9091], ["O", 0.7475, 0.6061, 0.7477], ["O", 0.8173, 0.5999, 0.6683], ["Zr", 0.7639, 0.6549, 0.8221], ["O", 0.84, 0.5583, 0.8499], ["Dy", 0.727, 0.4027, 0.7541], ["O", 0.0175, 0.5079, 0.6212], ["O", 0.94, 0.36, 0.8583], ["O", 0.0714, 0.9383, 0.8882], ["O", 0.8182, 0.7854, 0.8559], ["O", 0.4959, 0.3024, 0.7587], ["Dy", 0.3613, 0.3913, 0.6477], ["O", 0.2369, 0.5054, 0.8432], ["Dy", 0.7411, 0.3692, 0.6682], ["Dy", 0.1679, 0.5465, 0.9355], ["O", 0.2111, 0.6158, 0.7199], ["O", 0.187, 0.8477, 0.6224], ["O", 0.357, 0.3929, 0.7256], ["O", 0.8697, 0.6975, 0.6185], ["O", 0.4504, 0.8808, 0.735], ["Dy", 0.8349, 0.3897, 0.8221], ["O", 0.4292, 0.9773, 0.79], ["O", 0.6855, 0.3532, 0.963], ["O", 0.7803, 0.6183, 0.9098], ["O", 0.9378, 0.7946, 0.8004], ["O", 0.5042, 0.0004, 0.623], ["Dy", 0.1547, 0.5794, 0.7628], ["O", 0.3289, 0.1773, 0.6211], ["O", 0.113, 0.1837, 0.8604], ["O", 0.8316, 0.8533, 0.6689], ["O", 0.719, 0.1832, 0.8035], ["Dy", 0.3471, 0.3643, 0.9356], ["Dy", 0.8878, 0.9917, 0.8729], ["Dy", 0.0242, 0.6742, 0.6488], ["O", 0.1548, 0.3345, 0.9595], ["Dy", 0.2241, 0.2404, 0.7585], ["O", 0.7259, 0.9639, 0.7667], ["Dy", 0.3365, 0.0322, 0.6497], ["Dy", 0.7469, 0.6777, 0.7044], ["O", 0.49, 0.0197, 0.9631], ["Dy", 0.6314, 0.4296, 0.8764], ["Dy", 0.4283, 0.6686, 0.6975]]}, "structure_after_r2scan": {"lattice_angstrom": [[9.567, 5.524, 0.0], [-9.567, 5.524, 0.0], [0.0, 0.0, 48.175]], "sites_fractional": [["Ga", 0.0008, 0.5008, 0.5835], ["Ga", 0.1721, 0.8378, 0.5854], ["Ga", 0.0022, 0.0009, 0.5756], ["Ga", 0.1663, 0.3339, 0.5825], ["Ga", 0.3337, 0.6673, 0.5758], ["Ga", 0.3364, 0.1696, 0.5848], ["Ga", 0.5051, 0.5013, 0.5813], ["Ga", 0.6668, 0.8318, 0.5818], ["Ga", 0.5005, 0.0043, 0.5846], ["Ga", 0.6687, 0.336, 0.5878], ["Ga", 0.8379, 0.6685, 0.5815], ["Ga", 0.8328, 0.1662, 0.5844], ["N", 0.1677, 0.6701, 0.5693], ["N", 0.3355, 0.0022, 0.5702], ["N", 0.1695, 0.1687, 0.5689], ["N", 0.3351, 0.5006, 0.5685], ["N", 0.5012, 0.8368, 0.5693], ["N", 0.5029, 0.3331, 0.5698], ["N", 0.671, 0.6696, 0.5681], ["N", 0.8336, 0.0001, 0.5689], ["N", 0.6676, 0.1683, 0.5707], ["N", 0.8342, 0.4996, 0.5698], ["N", 0.0068, 0.8359, 0.5687], ["N", 0.9988, 0.3325, 0.5695], ["Ga", 0.1645, 0.6671, 0.5284], ["Ga", 0.3337, 0.0005, 0.5297], ["Ga", 0.1694, 0.1685, 0.5281], ["Ga", 0.3337, 0.4987, 0.5278], ["Ga", 0.5014, 0.836, 0.5282], ["Ga", 0.5014, 0.3324, 0.5296], ["Ga", 0.6674, 0.6669, 0.5283], ["Ga", 0.8322, 0.0008, 0.5281], ["Ga", 0.6666, 0.1681, 0.5301], ["Ga", 0.832, 0.4982, 0.5295], ["Ga", 0.0011, 0.832, 0.528], ["Ga", 0.9991, 0.3331, 0.5292], ["N", 0.0, 0.5, 0.5152], ["N", 0.1667, 0.8333, 0.5152], ["N", 0.0, 0.0, 0.5152], ["N", 0.1667, 0.3333, 0.5152], ["N", 0.3333, 0.6667, 0.5152], ["N", 0.3333, 0.1667, 0.5152], ["N", 0.5, 0.5, 0.5152], ["N", 0.6667, 0.8333, 0.5152], ["N", 0.5, 0.0, 0.5152], ["N", 0.6667, 0.3333, 0.5152], ["N", 0.8333, 0.6667, 0.5152], ["N", 0.8333, 0.1667, 0.5152], ["Ga", 0.0, 0.5, 0.4746], ["Ga", 0.1667, 0.8333, 0.4746], ["Ga", 0.0, 0.0, 0.4746], ["Ga", 0.1667, 0.3333, 0.4746], ["Ga", 0.3333, 0.6667, 0.4746], ["Ga", 0.3333, 0.1667, 0.4746], ["Ga", 0.5, 0.5, 0.4746], ["Ga", 0.6667, 0.8333, 0.4746], ["Ga", 0.5, 0.0, 0.4746], ["Ga", 0.6667, 0.3333, 0.4746], ["Ga", 0.8333, 0.6667, 0.4746], ["Ga", 0.8333, 0.1667, 0.4746], ["N", 0.1667, 0.6667, 0.4613], ["N", 0.3333, 1.0, 0.4613], ["N", 0.1667, 0.1667, 0.4613], ["N", 0.3333, 0.5, 0.4613], ["N", 0.5, 0.8333, 0.4613], ["N", 0.5, 0.3333, 0.4613], ["N", 0.6667, 0.6667, 0.4613], ["N", 0.8333, 1.0, 0.4613], ["N", 0.6667, 0.1667, 0.4613], ["N", 0.8333, 0.5, 0.4613], ["N", 0.0, 0.8333, 0.4613], ["N", 1.0, 0.3333, 0.4613], ["Ga", 0.1667, 0.6667, 0.4207], ["Ga", 0.3333, 1.0, 0.4207], ["Ga", 0.1667, 0.1667, 0.4207], ["Ga", 0.3333, 0.5, 0.4207], ["Ga", 0.5, 0.8333, 0.4207], ["Ga", 0.5, 0.3333, 0.4207], ["Ga", 0.6667, 0.6667, 0.4207], ["Ga", 0.8333, 1.0, 0.4207], ["Ga", 0.6667, 0.1667, 0.4207], ["Ga", 0.8333, 0.5, 0.4207], ["Ga", 0.0, 0.8333, 0.4207], ["Ga", 1.0, 0.3333, 0.4207], ["N", 0.0, 0.5, 0.4074], ["N", 0.1667, 0.8333, 0.4074], ["N", 0.0, 0.0, 0.4074], ["N", 0.1667, 0.3333, 0.4074], ["N", 0.3333, 0.6667, 0.4074], ["N", 0.3333, 0.1667, 0.4074], ["N", 0.5, 0.5, 0.4074], ["N", 0.6667, 0.8333, 0.4074], ["N", 0.5, 0.0, 0.4074], ["N", 0.6667, 0.3333, 0.4074], ["N", 0.8333, 0.6667, 0.4074], ["N", 0.8333, 0.1667, 0.4074], ["Ga", 0.0, 0.5, 0.3668], ["Ga", 0.1667, 0.8333, 0.3668], ["Ga", 0.0, 0.0, 0.3668], ["Ga", 0.1667, 0.3333, 0.3668], ["Ga", 0.3333, 0.6667, 0.3668], ["Ga", 0.3333, 0.1667, 0.3668], ["Ga", 0.5, 0.5, 0.3668], ["Ga", 0.6667, 0.8333, 0.3668], ["Ga", 0.5, 0.0, 0.3668], ["Ga", 0.6667, 0.3333, 0.3668], ["Ga", 0.8333, 0.6667, 0.3668], ["Ga", 0.8333, 0.1667, 0.3668], ["N", 0.1667, 0.6667, 0.3535], ["N", 0.3333, 1.0, 0.3535], ["N", 0.1667, 0.1667, 0.3535], ["N", 0.3333, 0.5, 0.3535], ["N", 0.5, 0.8333, 0.3535], ["N", 0.5, 0.3333, 0.3535], ["N", 0.6667, 0.6667, 0.3535], ["N", 0.8333, 1.0, 0.3535], ["N", 0.6667, 0.1667, 0.3535], ["N", 0.8333, 0.5, 0.3535], ["N", 0.0, 0.8333, 0.3535], ["N", 1.0, 0.3333, 0.3535], ["H", 0.3333, 1.0, 0.3323], ["H", 0.1667, 0.1667, 0.3323], ["H", 0.3333, 0.5, 0.3323], ["H", 0.5, 0.8333, 0.3323], ["H", 0.6667, 0.6667, 0.3323], ["H", 0.6667, 0.1667, 0.3323], ["H", 0.8333, 0.5, 0.3323], ["H", 0.0, 0.8333, 0.3323], ["H", 1.0, 0.3333, 0.3323], ["Ga", 0.9937, 0.4927, 1.0], ["Ga", 0.1651, 0.832, 0.0065], ["Ga", 0.9998, 0.0019, 0.9991], ["Ga", 0.164, 0.3348, 0.9992], ["Ga", 0.34, 0.6725, 0.9963], ["Ga", 0.3325, 0.1694, 0.9976], ["Ga", 0.4997, 0.4999, 0.9972], ["Ga", 0.6703, 0.8285, 0.0005], ["Ga", 0.4977, 0.0027, 0.0005], ["Ga", 0.666, 0.3353, 0.0002], ["Ga", 0.8324, 0.6617, 0.0008], ["Ga", 0.8203, 0.1576, 0.0006], ["N", 0.1663, 0.6635, 0.0118], ["N", 0.3298, 0.0017, 0.0134], ["N", 0.1666, 0.1685, 0.0123], ["N", 0.3321, 0.5031, 0.0117], ["N", 0.5023, 0.8353, 0.0124], ["N", 0.4979, 0.3333, 0.0128], ["N", 0.6659, 0.6605, 0.0136], ["N", 0.8335, 0.9978, 0.014], ["N", 0.662, 0.1679, 0.0143], ["N", 0.8338, 0.4982, 0.0143], ["N", 0.9983, 0.8338, 0.0133], ["N", 0.9936, 0.3268, 0.0129], ["Ga", 0.1672, 0.6643, 0.0538], ["Ga", 0.3348, 0.0027, 0.0543], ["Ga", 0.1671, 0.1673, 0.053], ["Ga", 0.3338, 0.5006, 0.0526], ["Ga", 0.5003, 0.8331, 0.0532], ["Ga", 0.4997, 0.334, 0.053], ["Ga", 0.6656, 0.665, 0.0537], ["Ga", 0.8333, 0.9997, 0.0539], ["Ga", 0.6666, 0.1675, 0.0541], ["Ga", 0.8331, 0.4993, 0.0542], ["Ga", 0.998, 0.8338, 0.0544], ["Ga", 0.9992, 0.3318, 0.0535], ["N", 0.0, 0.5, 0.0672], ["N", 0.1667, 0.8333, 0.0672], ["N", 0.0, 0.0, 0.0672], ["N", 0.1667, 0.3333, 0.0672], ["N", 0.3333, 0.6667, 0.0672], ["N", 0.3333, 0.1667, 0.0672], ["N", 0.5, 0.5, 0.0672], ["N", 0.6667, 0.8333, 0.0672], ["N", 0.5, 0.0, 0.0672], ["N", 0.6667, 0.3333, 0.0672], ["N", 0.8333, 0.6667, 0.0672], ["N", 0.8333, 0.1667, 0.0672], ["Ga", 0.0, 0.5, 0.1078], ["Ga", 0.1667, 0.8333, 0.1078], ["Ga", 0.0, 0.0, 0.1078], ["Ga", 0.1667, 0.3333, 0.1078], ["Ga", 0.3333, 0.6667, 0.1078], ["Ga", 0.3333, 0.1667, 0.1078], ["Ga", 0.5, 0.5, 0.1078], ["Ga", 0.6667, 0.8333, 0.1078], ["Ga", 0.5, 0.0, 0.1078], ["Ga", 0.6667, 0.3333, 0.1078], ["Ga", 0.8333, 0.6667, 0.1078], ["Ga", 0.8333, 0.1667, 0.1078], ["N", 0.1667, 0.6667, 0.1211], ["N", 0.3333, 1.0, 0.1211], ["N", 0.1667, 0.1667, 0.1211], ["N", 0.3333, 0.5, 0.1211], ["N", 0.5, 0.8333, 0.1211], ["N", 0.5, 0.3333, 0.1211], ["N", 0.6667, 0.6667, 0.1211], ["N", 0.8333, 1.0, 0.1211], ["N", 0.6667, 0.1667, 0.1211], ["N", 0.8333, 0.5, 0.1211], ["N", 0.0, 0.8333, 0.1211], ["N", 1.0, 0.3333, 0.1211], ["Ga", 0.1667, 0.6667, 0.1617], ["Ga", 0.3333, 1.0, 0.1617], ["Ga", 0.1667, 0.1667, 0.1617], ["Ga", 0.3333, 0.5, 0.1617], ["Ga", 0.5, 0.8333, 0.1617], ["Ga", 0.5, 0.3333, 0.1617], ["Ga", 0.6667, 0.6667, 0.1617], ["Ga", 0.8333, 1.0, 0.1617], ["Ga", 0.6667, 0.1667, 0.1617], ["Ga", 0.8333, 0.5, 0.1617], ["Ga", 0.0, 0.8333, 0.1617], ["Ga", 1.0, 0.3333, 0.1617], ["N", 0.0, 0.5, 0.175], ["N", 0.1667, 0.8333, 0.175], ["N", 0.0, 0.0, 0.175], ["N", 0.1667, 0.3333, 0.175], ["N", 0.3333, 0.6667, 0.175], ["N", 0.3333, 0.1667, 0.175], ["N", 0.5, 0.5, 0.175], ["N", 0.6667, 0.8333, 0.175], ["N", 0.5, 0.0, 0.175], ["N", 0.6667, 0.3333, 0.175], ["N", 0.8333, 0.6667, 0.175], ["N", 0.8333, 0.1667, 0.175], ["Ga", 0.0, 0.5, 0.2156], ["Ga", 0.1667, 0.8333, 0.2156], ["Ga", 0.0, 0.0, 0.2156], ["Ga", 0.1667, 0.3333, 0.2156], ["Ga", 0.3333, 0.6667, 0.2156], ["Ga", 0.3333, 0.1667, 0.2156], ["Ga", 0.5, 0.5, 0.2156], ["Ga", 0.6667, 0.8333, 0.2156], ["Ga", 0.5, 0.0, 0.2156], ["Ga", 0.6667, 0.3333, 0.2156], ["Ga", 0.8333, 0.6667, 0.2156], ["Ga", 0.8333, 0.1667, 0.2156], ["N", 0.1667, 0.6667, 0.2289], ["N", 0.3333, 1.0, 0.2289], ["N", 0.1667, 0.1667, 0.2289], ["N", 0.3333, 0.5, 0.2289], ["N", 0.5, 0.8333, 0.2289], ["N", 0.5, 0.3333, 0.2289], ["N", 0.6667, 0.6667, 0.2289], ["N", 0.8333, 1.0, 0.2289], ["N", 0.6667, 0.1667, 0.2289], ["N", 0.8333, 0.5, 0.2289], ["N", 0.0, 0.8333, 0.2289], ["N", 1.0, 0.3333, 0.2289], ["H", 0.3333, 1.0, 0.2501], ["H", 0.1667, 0.1667, 0.2501], ["H", 0.3333, 0.5, 0.2501], ["H", 0.5, 0.8333, 0.2501], ["H", 0.6667, 0.6667, 0.2501], ["H", 0.6667, 0.1667, 0.2501], ["H", 0.8333, 0.5, 0.2501], ["H", 0.0, 0.8333, 0.2501], ["H", 1.0, 0.3333, 0.2501], ["O", 0.5267, 0.5781, 0.6716], ["O", 0.6011, 0.3772, 0.7073], ["O", 0.2174, 0.0692, 0.7344], ["O", 0.5171, 0.5211, 0.6186], ["O", 0.9829, 0.4776, 0.9616], ["O", 0.6099, 0.2424, 0.8537], ["Dy", 0.5829, 0.0202, 0.7109], ["Dy", 0.5874, 0.9162, 0.941], ["O", 0.9109, 0.4107, 0.7778], ["Dy", 0.0068, 0.3294, 0.6463], ["O", 0.2286, 0.454, 0.6718], ["O", 0.3443, 0.6965, 0.958], ["Dy", 0.8428, 0.8126, 0.9363], ["O", 0.9409, 0.4495, 0.674], ["O", 0.5777, 0.0579, 0.9085], ["O", 0.4136, 0.0576, 0.6995], ["O", 0.2125, 0.421, 0.906], ["Dy", 0.952, 0.1531, 0.9407], ["O", 0.2436, 0.1143, 0.8014], ["Dy", 0.9597, 0.7084, 0.8786], ["Zr", 0.7428, 0.1978, 0.8839], ["O", 0.6862, 0.446, 0.799], ["O", 0.7114, 0.2095, 0.7359], ["Dy", 0.5215, 0.1854, 0.9358], ["Zr", 0.475, 0.8478, 0.7762], ["Dy", 0.5305, 0.013, 0.8332], ["O", 0.6184, 0.6675, 0.7935], ["Zr", 0.3943, 0.231, 0.7133], ["O", 0.8296, 0.1448, 0.6222], ["O", 0.206, 0.9147, 0.8509], ["Dy", 0.4775, 0.524, 0.7572], ["O", 0.4868, 0.4938, 0.9597], ["O", 0.8881, 0.8565, 0.7225], ["O", 0.5432, 0.6853, 0.7257], ["O", 0.6794, 0.8098, 0.9632], ["O", 0.0226, 0.5971, 0.911], ["O", 0.9963, 0.1742, 0.6804], ["O", 0.5099, 0.86, 0.6751], ["O", 0.3047, 0.2007, 0.6763], ["Zr", 0.6856, 0.6759, 0.6416], ["Dy", 0.1684, 0.8983, 0.8037], ["Dy", 0.1042, 0.3472, 0.7094], ["O", 0.5014, 0.8159, 0.8189], ["O", 0.7773, 0.1147, 0.9634], ["O", 0.1735, 0.3363, 0.6197], ["Zr", 0.0948, 0.3451, 0.8703], ["O", 0.7074, 0.0358, 0.8595], ["Dy", 0.8192, 0.174, 0.7677], ["O", 0.6934, 0.1399, 0.6723], ["O", 0.346, 0.635, 0.7775], ["O", 0.4051, 0.253, 0.9007], ["O", 0.1242, 0.8661, 0.6794], ["O", 0.1351, 0.7661, 0.7641], ["Dy", 0.4597, 0.301, 0.8077], ["Dy", 0.4091, 0.5857, 0.821], ["O", 0.8602, 0.6578, 0.9632], ["Dy", 0.7918, 0.8097, 0.7632], ["Dy", 0.2213, 0.8805, 0.7238], ["O", 0.03, 0.2354, 0.752], ["Dy", 0.2099, 0.0688, 0.8784], ["O", 0.7788, 0.9471, 0.915], ["O", 0.6742, 0.341, 0.6251], ["O", 0.5311, 0.4836, 0.8408], ["O", 0.6576, 0.8292, 0.6198], ["O", 0.9217, 0.2207, 0.9008], ["O", 0.9917, 0.997, 0.9608], ["Dy", 0.9904, 0.9764, 0.6867], ["O", 0.3401, 0.1808, 0.9596], ["Zr", 0.8398, 0.5032, 0.9365], ["O", 0.3441, 0.3973, 0.7932], ["Zr", 0.6484, 0.9867, 0.6451], ["O", 0.7149, 0.3432, 0.9082], ["O", 0.7108, 0.5936, 0.7472], ["O", 0.7872, 0.5913, 0.6676], ["Zr", 0.7475, 0.6434, 0.8212], ["O", 0.819, 0.5408, 0.8494], ["Dy", 0.7026, 0.3948, 0.7534], ["O", 0.0211, 0.5125, 0.6207], ["O", 0.9167, 0.3346, 0.8559], ["O", 0.0168, 0.9149, 0.8989], ["O", 0.8119, 0.7779, 0.8545], ["O", 0.4741, 0.3014, 0.76], ["Dy", 0.3463, 0.3742, 0.6475], ["O", 0.2199, 0.489, 0.8449], ["Dy", 0.7183, 0.3566, 0.6691], ["Dy", 0.1647, 0.5448, 0.9351], ["O", 0.185, 0.5712, 0.7216], ["O", 0.1736, 0.8405, 0.6232], ["O", 0.3044, 0.3585, 0.7277], ["O", 0.8547, 0.6963, 0.6188], ["O", 0.4076, 0.866, 0.7368], ["Dy", 0.8106, 0.3675, 0.821], ["O", 0.392, 0.954, 0.7956], ["O", 0.6814, 0.3511, 0.9622], ["O", 0.7821, 0.6145, 0.9075], ["O", 0.9129, 0.7902, 0.7985], ["O", 0.4972, 0.9953, 0.6233], ["Dy", 0.1304, 0.573, 0.7635], ["O", 0.3255, 0.1712, 0.6222], ["O", 0.0851, 0.1565, 0.8636], ["O", 0.7866, 0.843, 0.6685], ["O", 0.6889, 0.156, 0.8044], ["Dy", 0.3301, 0.3462, 0.936], ["Dy", 0.8605, 0.9758, 0.8731], ["Dy", 0.9991, 0.6605, 0.649], ["O", 0.1484, 0.3359, 0.9603], ["Dy", 0.204, 0.2112, 0.7654], ["O", 0.6822, 0.9415, 0.763], ["Dy", 0.3172, 0.0181, 0.6518], ["Dy", 0.7062, 0.6544, 0.7039], ["O", 0.4867, 0.0129, 0.9631], ["Dy", 0.6155, 0.4213, 0.8769], ["Dy", 0.3899, 0.6501, 0.6941]]}, "definitions": "The barrier for holes is the channel's valence edge less the insulator's, and that for electrons is the insulator's conduction edge less the channel's. By our own rule, the glass's valence edge passes over one filled level for every 20 anions, which in oxides usually puts it 0.2 to 0.7 eV under the highest, and with nitrogen can put it further. Its conduction edge passes over up to as many empty levels that are spread over fewer than ten atoms.", "run_times": ["r²SCAN and HSE06 on the channel's crystal in our DFT code (4 atoms): 11 s on 16 vCPUs (Intel Xeon).", "melt, quench and vibrations of the glass with PET-MAD, 6 runs (104 atoms): 1,072 to 2,290 s each on 4 vCPUs (AMD EPYC, Intel Xeon).", "r²SCAN relaxation of the glass in our DFT code, 6 runs (104 atoms): 164 to 837 s each on 16 vCPUs (Intel Xeon).", "levels of the glass in our DFT code, once with HSE06 and twice with dielectric-dependent PBE0, 6 runs (104 atoms): 377 to 529 s each on 16 vCPUs (Intel Xeon).", "melt and quench of the insulator on the channel with PET-MAD, 10 runs (281 atoms): 565 to 1,528 s each on 16 vCPUs (AMD EPYC, Intel Xeon).", "r²SCAN relaxation of the stack in our DFT code, 10 runs (371 atoms): 270 to 709 s each on 16 vCPUs (AMD EPYC, Intel Xeon)."]}